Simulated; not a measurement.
{"formula": "Cu2CdGeTe2Se2", "space_group": "C2", "property": "point defect", "of": {"defect": "Sb on Ge's site"}, "method": {"name": "HSE06 supercell at one k-point, with the atoms held where r²SCAN+rVV10 left them after a search in PBEsol, and corrected for its size", "program": "VASP 6.6.1, with our DFT code for the band gap and the permittivities, and pydefect 0.10.1 for the correction"}, "notes": ["Charges from +1 to −1 were calculated, in a supercell of 48 atoms whose images lie 11.0 Å apart. There, at one mean-value k-point, away from Γ, VASP relaxed eleven defect structures with PBEsol, and then, with r²SCAN+rVV10, the best at each charge that the defect held. A relaxation stops, often at its first step in the second functional, once it is predicted to gain under 4 meV more in the first or 8 meV in the second, and that gain is counted. One that runs out of steps may have up to 50 meV left. The size correction (after Kumagai and Oba) uses a static permittivity of 12.5 to 13.6 by axis, from our DFT code's perturbation theory with r²SCAN. That functional gives this crystal a direct gap of only 0.20 eV, so the permittivity is a rough one, from a coarse k-mesh that avoids the points of high symmetry.", "Only the nearest neighbours are listed, so longer bonds may be left out.", "The remaining notes are on the crystal's structure and ground state.", "The ground state's two gaps alone don't show whether spin–orbit coupling has inverted the bands.", "r²SCAN+rVV10 puts Cu's and Ag's filled d levels too high, so such a compound's gap is typically 0.6 to 1.1 eV too narrow, and can close."], "structure": {"cell": {"a": 12.835, "b": 5.953, "c": 5.943, "beta": 116.65}, "sites": [["Cu", "4c", 0.2498, 0, 0.2764], ["Cd", "2a", 0, 0.4912, 0], ["Ge", "2b", 0, 0.0285, 0.5], ["Te", "4c", 0.1401, 0.7749, 0.8708], ["Se", "4c", 0.1336, 0.2421, 0.3976]], "relaxed_in": "r²SCAN+rVV10", "starting_structure": "a calculated one from the Open Quantum Materials Database"}, "values": {"host_band_gap_eV": 0.79, "stable_charges": [1, 0], "transition_levels": [{"charges": "+1/0", "above_valence_band_eV": 0.54, "below_conduction_band_eV": 0.24}]}, "ground_state": {"method": "r²SCAN+rVV10", "program": "our DFT code", "energy_above_hull_meV_per_atom": 21, "magnetic_order": "none"}, "notes_on_the_results": {"notes": ["VASP then ran HSE06 on three of the defect's structures and on the perfect cell, with the atoms held. Those are the states that were stable in r²SCAN or might become so, and the hybrid hasn't tested any other charge. The valence-band top is the perfect cell's highest level, moved by r²SCAN's step from its k-point to the true top, and the gap of 0.8 eV is HSE06's by our DFT code. These values leave out spin–orbit coupling, which narrows the ground state's gap by 0.07 eV.", "As the Fermi level rises through the gap, the defect's charge goes from +1 to 0. (+1/0) lies 0.54 eV above the valence-band top and 0.24 eV below the conduction-band bottom. No negative state was found to be stable in the gap (though the crossing (0/−1) lies only 0.04 eV inside the conduction band).", "Counting from the valence-band top, the study from r²SCAN+rVV10's energies, in the same gap, has (+1/0) at 0.50 eV.", "At a charge of +1, it has 2 Se at 2.62 Å and 2 Te at 2.81 Å, where Ge had 2 Se at 2.42 Å and 2 Te at 2.61 Å. At a charge of 0, with one unpaired electron and 47% of the atoms' spin on two Se, it has 2 Se at 2.71 Å and 2 Te at 2.86 Å, where Ge had 2 Se at 2.42 Å and 2 Te at 2.61 Å, and lies 0.3 Å off the site."], "on_the_method": {"known_error": "Twenty donors' levels were 0.13 eV from measured ones on average, but the eight deeper than 0.1 eV were 0.3 off and the worst 1.2."}}, "run_times": {"this_property": ["Our DFT code, r²SCAN single point, 2 runs (8 atoms): 12 s (48 k-points) and 20 s (200 k-points) on 4 vCPUs (AMD EPYC).", "Our DFT code, r²SCAN single point with band energies (8 atoms, 135 k-points, bands at 179 k-points): 12 s on 16 vCPUs (Intel Xeon).", "Our DFT code, r²SCAN single point with band energies (8 atoms, 135 k-points, bands at 5 k-points): 14 s on 4 vCPUs (AMD EPYC).", "Our DFT code, HSE06 single point with band energies, 2 runs (8 atoms, 75 k-points): 2.1 min (bands at 1 k-point) and 2.5 min (bands at 5 k-points) on 16 vCPUs (AMD EPYC).", "Our DFT code, HSE06 single point (8 atoms, 75 k-points): 99 s on 16 vCPUs (AMD EPYC).", "Our DFT code, r²SCAN single point with band energies (8 atoms, 5×5×5 k-mesh, bands at 4 k-points): 20 s on 4 vCPUs (AMD EPYC).", "Our DFT code, r²SCAN DFPT permittivity and Born charges with their ground state (8 atoms, 42 k-points): 3.2 min on 16 vCPUs (AMD EPYC).", "Our DFT code, r²SCAN DFPT Γ-point phonons with their ground state (8 atoms, 42 k-points): 15 min on 16 vCPUs (AMD EPYC).", "pydefect, finite-size charge corrections, 12 runs: 2 s each on 4 vCPUs (AMD EPYC), summing to 24 s.", "Its runs, timed or not, include those on the perfect crystal, and the semilocal search for the defect's structures."]}}